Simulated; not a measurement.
{"formula": "Y6Rh2AsTe3", "space_group": "C2/m", "property": "optical response and colour of a metal", "method": {"name": "r²SCAN+rVV10", "program": "dft", "known_error": "In our tests on 21 metals, its reflectance near 633 nm missed the measured one by 4 percentage points in the median, but by 19 to 28 in copper, TiN and AuAl₂, and in an earlier test by 38 in VN."}, "notes": ["The spectrum is that of independent particles, without local fields or spin–orbit coupling. The free electrons' damping isn't calculated, but taken as 0.1 eV. The transitions between bands are smeared by 0.1 eV, and their lifetimes, which would smooth peaks and dips, are left out.", "A reflectance is a flat surface's at normal incidence, and the colour is that of its mirror reflection in daylight. They and ε are means over polarisations. The film is free-standing and has that mean ε, and the sunlight is AM1.5G. The sphere is far smaller than the wavelength, and a value for a range is a mean over photon energy.", "The lowest plasmon is taken as the first energy at which ε₁ rises through zero with an ε₂ under 2, or under 5 if that zero is sharp. The strongest peak of energy loss can lie far higher."], "structure": {"cell": {"a": 7.178, "b": 12.449, "c": 7.513, "beta": 108.86}, "sites": [["Y", "4i", 0.2716, 0, 0.7894], ["Y", "8j", 0.2406, 0.1713, 0.212], ["Rh", "4g", 0, 0.3329, 0], ["As", "2a", 0, 0, 0], ["Te", "2d", 0, 0.5, 0.5], ["Te", "4h", 0, 0.1635, 0.5]], "relaxed_in": "r²SCAN+rVV10", "starting_structure": "a calculated one from the Alexandria database"}, "values": {"unscreened_plasma_energy_of_free_electrons_eV": 2.37, "least_unscreened_plasma_energy_over_polarisations_eV": 2.24, "polarisation_of_plasmon_and_onset": "in the direction in which the crystal conducts best", "lowest_plasmon_eV": 1.31, "interband_onset_eV": null, "width_of_clear_window_above_plasmon_eV": 0.0, "reflectance_percent": {"450 nm": 41, "550 nm": 40, "633 nm": 36, "650 nm": 37}, "permittivity_at_633_nm": {"ε1": 11, "ε2": 9.3}, "interband_ε2": {"0.5 eV": 34, "0.75 eV": 19, "1 eV": 10, "1.25 eV": 3.8, "1.5 eV": 1.5, "2 eV": 9.1, "3 eV": 11, "5 eV": 11}, "colour_CIELAB": {"L*": 69, "a*": -2, "b*": -2, "C*": 3}, "sunlight_absorbed_by_an_opaque_piece_percent": 60, "daylight_through_a_10_nm_film_percent": 35, "width_of_hyperbolic_range_eV": 0.0, "absorption_of_a_small_sphere_in_water_um2_per_um3": {"400 to 700 nm": 12, "700 to 1350 nm": 8.8}, "mean_interband_ε2_from_800_to_2500_nm": 12}, "ground_state": {"method": "r²SCAN+rVV10", "program": "dft", "energy_above_hull_meV_per_atom": 89, "magnetic_order": "none"}, "notes_on_the_results": {"notes": ["The free electrons' plasma energy is 2.37 eV (2.6 at 46° from a, 2.2 along b and 2.2 at 28° from c). The plasmon is given for light polarised in the direction in which the crystal conducts best. With the transitions between bands, the lowest plasmon lies at 1.31 eV, where that polarisation's ε₁ rises through zero and ε₂, with the free electrons' part, is 2.4. With such a loss a zero counts only if its width is under a fifth of its energy, and this one's width is 0.15 eV, which depends on the assumed damping.", "Up to 8 eV, the mean ε₂ of the transitions between bands has local peaks of 13 at 2.7 eV and 12 at 4.6 eV. For light polarised in the direction in which the crystal conducts best, the ε₂ of the transitions between bands is already over 1 at 0.3 eV, the lowest energy that is looked at, so no onset is given. It is over 1 at the plasmon, so no clear window, in which it would stay under 1, opens there.", "At 633 nm, depending on the polarisation, the reflectance runs from 35 to 39%, a contrast of 4 points.", "Between 0.5 and 5 eV, a small sphere of it in water absorbs with its most prominent peak at 1.26 eV, where its cross-section for each volume is 21 μm² per μm³ and ε is −2.3 + 3.9i for the polarisation that absorbs most. By 5 eV that cross-section has risen further, to 43. The sphere's plasmon needs ε₁ near −3.5 and a small ε₂.", "From 1.10 eV to 1.33 eV, ε₁ is negative for one polarisation and positive for another, and that is the widest of several such stretches. But to count as hyperbolic it has to be larger in size than ε₂ in both, and no such range is 0.05 eV wide. Within that stretch it comes nearest at 1.24 eV, where ε is −3.1 + 4.3i nearly perpendicular to the bc plane and 2.7 + 3.5i at 4° from c."]}, "run_times": {"this_property": ["r²SCAN+rVV10 single point with independent-particle optics (12 atoms, 192 k-points, 211 bands, k·p interpolation between the k-points): 1.7 min on 16 vCPUs (Intel Xeon)."]}}